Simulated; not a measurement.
{"material": "amorphous Si₅₀Sc₂₇La₂₃ oxide", "family": "silicate, aluminate and oxynitride glasses", "design": {"Al": 0, "Mg": 0, "Sr": 0, "La": 23, "Y": 0, "Sc": 27, "Ta": 0, "Ti": 0, "nitrogen": 0}, "nominal_atomic_percent": {"Si": 18.18, "Sc": 9.82, "La": 8.36, "O": 63.64}, "method": "A learned potential (a NEP fitted to r²SCAN) cooled 16 melts of about 400 atoms from 3754 K at 7 K/ps in LAMMPS. Anions were kept from pairing in the melts, and any percentage of N in the name is of the anions. The densities and neighbours are the potential's, at 300 K, over the 16 that stayed amorphous. The mean coordination counts the anions around a cation, which lie within 3.2 Å of La, 2.75 Å of Sc and 2.1 Å of Si. The neighbours are counted in the same way. The rest are means over small cells, which the potential quenched faster. r²SCAN in the DFT code relaxed the atoms without spin, in a cell whose volume the potential had set, and HSE06 was run on the result. A gap lies between a cell's highest filled and lowest empty levels at Γ, so tail and defect states count. The formation energy is from the elements' crystals and O₂ and N₂ molecules, with no correction. The quench is many orders of magnitude faster than any real melt's, and the glass has no hydrogen or pores, so a deposited film may be denser or lighter. This composition may crystallise or unmix when it is really melted.", "check_against_measurements": {"summary": "This method's density was compared with 56 measurements on bulk silicate, aluminate and oxynitride glasses, of which 23 were new after the potential's last refit. It was 4% low on average and 11% low at worst, in the only glass with Ta, and a change between two glasses was off by 3.7% (root mean square). Only one glass had Ti, and every one with nitrogen also had Mg, Sr, Sc, Y or La. The number density is the same quantity over the known mean mass, so it has the same errors. No deposited film was compared, and nor was any gap, formation energy or coordination number.", "properties": {"density": {"bar": "met", "least_change_taken_as_resolved": "8%"}, "number density": {"bar": "met", "least_change_taken_as_resolved": "8%"}}}, "density_g_per_cm3": {"mean": 3.737, "standard_error": 0.01}, "atoms_per_nm3": {"mean": 71.864, "standard_error": 0.189}, "mean_coordination": {"mean": 5.234, "standard_error": 0.01}, "formation_energy_ev_per_atom": {"mean": -3.319, "standard_error": 0.006}, "r2scan_gap_ev": {"mean": 4.447, "standard_error": 0.062}, "hse06_gap_ev": {"mean": 5.738, "standard_error": 0.061}, "each_glass_density_g_per_cm3": [3.78, 3.736, 3.734, 3.735, 3.744, 3.712, 3.751, 3.702, 3.777, 3.78, 3.764, 3.782, 3.72, 3.744, 3.692, 3.63], "neighbours": {"La": {"O": {"number": 7.34, "distance_angstrom": 2.581}}, "Sc": {"O": {"number": 5.723, "distance_angstrom": 2.15}}, "Si": {"O": {"number": 4.001, "distance_angstrom": 1.635}}}, "small_cells": {"asked": 6, "relaxed": 6, "with_hse06": 6, "whose_relaxation_ended_early": 0, "with_crystalline_order": 0}, "run_times": ["a learned potential's quench at 7 K/ps in LAMMPS, 4 melts to a run, 4 runs (399 to 401 atoms): 2,380 to 3,888 s each on 4 vCPUs (AMD EPYC).", "a learned potential's quench of 6 small cells in LAMMPS (80 atoms): 164 s on 4 vCPUs (AMD EPYC).", "r²SCAN relaxation, 6 runs (77 to 80 atoms): 42 to 120 s each on 16 vCPUs (Intel Xeon).", "r²SCAN single point, 6 runs (77 to 80 atoms): 8 to 13 s each on 16 vCPUs (Intel Xeon).", "HSE06 single point, 6 runs (77 to 80 atoms): 25 to 38 s each on 16 vCPUs (Intel Xeon)."]}